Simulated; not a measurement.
{"formula": "K2LiAgF6", "space_group": "Fm-3m", "property": "refractive index and optical absorption", "method": {"name": "r²SCAN by independent particles, moved to HSE06's gap, without excitons, local fields, phonons or spin–orbit coupling", "program": "our DFT code", "known_error": "We have no test on magnets, and in our tests on 54 other crystals with direct gaps over 1.2 eV, it missed the refractive index measured below the gap by 3% on average."}, "notes": ["The onsets share the error of HSE06's gap. We have no test on such magnets, and in our tests on 44 magnetic insulators of 3d metals HSE06 missed the measured gap by 0.7 eV on average.", "The remaining notes are on the crystal's structure and ground state.", "r²SCAN can choose the wrong magnetic order, or give one to a crystal that really has none."], "caution": "Some of these results are doubtful; see the notes after them.", "values": {"refractive_index_at_long_wavelengths": 1.67, "electronic_permittivity": 2.8, "refractive_index_at_589_nm": 1.75, "abbe_number": 7.9, "onset_of_direct_absorption_at_1_per_μm_eV": 2.86, "onset_above_band_gap_eV": 0.18, "onset_of_direct_absorption_at_10_per_μm_eV": 3.06, "direct_absorption_at_589_nm_per_μm": 0, "efficiency_of_an_ideal_solar_cell_0.5_μm_thick_by_direct_absorption_percent": 5.0}, "structure": {"cell": {"a": 8.163}, "sites": [["K", "8c", 0.25, 0.25, 0.25], ["Li", "4a", 0, 0, 0], ["Ag", "4b", 0.5, 0.5, 0.5], ["F", "24e", 0.2468, 0, 0]], "relaxed_in": "r²SCAN", "starting_structure": "a calculated one from the Alexandria database"}, "ground_state": {"method": "r²SCAN", "program": "our DFT code", "energy_above_hull_meV_per_atom": 0, "magnetic_order": "antiferromagnetic"}, "repeats": [{"of": "an absorption spectrum", "report": ["Optical spectrum by independent particles, in VASP with r²SCAN, on the structure that r²SCAN relaxed in our DFT code, without excitons, local fields, phonons or spin–orbit coupling. It takes from our DFT code what the highest bands add to ε₁. VASP's own direct gap at our DFT code's k-point is 1.25 eV, against 1.23 in our DFT code. VASP's spectrum is moved to the first run's gaps in HSE06, which weren't repeated here.", "It gives: Kane energy of the transition across the least direct gap, 0.00 eV; photon energy at which absorption reaches 1 per μm, 2.87 eV; height of the onset of absorption above the band gap, 0.19 eV; absorption coefficient at 589 nm, 0.00 per μm; spread of the onset of absorption between polarisations, 0.05 eV; refractive index at 589 nm, 1.76; birefringence at 589 nm, 0.033; electronic permittivity by independent particles, 2.81; Abbe number, 8.1; long-wave birefringence by independent particles, 0.017; limiting solar efficiency of a film 500 nm thick, 4.9%.", "The order of its spins splits polarisations that the printed crystal makes alike, so we don't rely on its spread of the onsets."]}], "notes_on_the_results": {"notes": ["Every transition is moved up by 1.54 eV, which makes the least direct gap 2.78 eV, as in HSE06. The band gap in HSE06 is 2.68 eV, and without phonons nothing is absorbed between the two.", "The transition across r²SCAN's least direct gap is forbidden or nearly so: its Kane energy 2|p|²/m is under 0.01 eV. The first transition at that point whose mean Kane energy is 1 eV or more lies 1.97 eV higher.", "The polarisations' onsets lie close together: their spread, from where one reaches 1 per μm to where all do, is 0.07 eV.", "Up to 10 eV, the mean ε₂, smoothed by 0.1 eV, has peaks of 1.8 at 3.1 eV, 4.4 at 4.6 eV and 4.7 at 5.7 eV.", "Sunlight (AM1.5G) offers 4.2 mA/cm² above the band gap of 2.68 eV, of which a film 500 nm thick on a mirror, with no reflection at its front, absorbs 2.3 by direct transitions. With only the radiative loss of a perfect absorber with that gap, a film's efficiency would be 5.0%. That is as uncertain as the absorption near the edge.", "The shift exceeds the gap that it corrects, so the strength of the absorption near the edge is uncertain. Where that absorption is strong, the index is uncertain too, even at long wavelengths. In a magnet one shift for all transitions is crude, and those within an ion's own shell, which colour many such crystals, are missing. Its magnetic order, with its orbitals, has less symmetry than the given structure, and so adds to any difference between polarisations. Domains, or warmth, would average that part out.", "The order of its spins splits polarisations that the given structure makes alike, so the spread of the onsets is unsure, and the birefringence may owe something to that order.", "The remaining notes are on the crystal's structure and ground state.", "Without a U, the gap in r²SCAN of a compound with moments on an open d shell can be several times too narrow."]}, "run_times": {"this_property": ["Our DFT code, HSE06 single point with band energies (20 atoms, 32 k-points, bands at 1 k-point, spin-polarised): 18 s on 16 vCPUs (AMD EPYC).", "Our DFT code, r²SCAN single point with independent-particle optics (20 atoms, 216 k-points, 141 bands, k·p interpolation between the k-points, spin-polarised): 44 s on 16 vCPUs (Intel Xeon).", "Our DFT code, r²SCAN single point with independent-particle optics (20 atoms, 216 k-points, 1 k-point for the optics, 26 empty bands, spin-polarised): 21 s on 16 vCPUs (AMD EPYC).", "Together these used 22 vCPU-minutes."]}}